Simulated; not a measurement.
{"formula": "Sr2BN2Cl", "space_group": "Pnma", "property": "vacancy", "of": {"defect": "B vacancy", "charge": 0}, "method": {"name": "r²SCAN supercell, relaxed in a fixed cell", "program": "dft", "known_error": "In 25 pure metals the vacancy's energy was 0.3 eV from the measured one on average and up to 1.1 eV off, and five vacancies other than O's in compounds with a gap were 0.2 to 1.1 eV too low; no alloy or metallic compound was checked, and of magnetic compounds only two oxides, whose O vacancies were 0.3 and 0.9 eV too high."}, "notes": ["It is in a supercell of 72 atoms that repeats every 10.1 Å.", "In the compound the chemical potential of B is at most its element's, and wherever it is lower, the vacancy costs less by as much.", "Only the neutral defect was calculated, though in a crystal with a gap a charged one may cost less.", "The remaining notes are on the crystal's structure and ground state.", "The gap in r²SCAN is typically 20 to 30% too narrow, by our tests."], "values": {"formation_energy_with_its_atom_put_in_its_element_eV": 5.04, "the_same_with_no_atom_moved_eV": 8.13, "element_as": "α-rhombohedral B (space group R-3m)", "change_of_net_moment_muB": 1.0}, "structure": {"cell": {"a": 12.43, "b": 4.177, "c": 9.222}, "sites": [["Sr", "4c", 0.0876, 0.25, 0.1171], ["Sr", "4c", 0.1703, 0.25, 0.5596], ["B", "4c", 0.3338, 0.25, 0.3285], ["N", "4c", 0.2856, 0.25, 0.199], ["N", "4c", 0.3773, 0.25, 0.4624], ["Cl", "4c", 0.4376, 0.25, 0.8549]], "relaxed_in": "r²SCAN", "starting_structure": "a measured one from the Crystallography Open Database"}, "ground_state": {"method": "r²SCAN", "program": "dft", "energy_above_hull_meV_per_atom": 0, "magnetic_order": "none"}, "notes_on_the_results": {"notes": ["Relaxing moves the nearest atoms: 2 N by 0.06 to 1.05 Å inwards. The distances that shorten by 0.4 Å or more, to under 3.6 Å, are 1 N–N from 2.68 to 1.35 Å, 1 N–Sr from 4.12 to 2.82 Å, 1 N–Sr from 3.62 to 2.99 Å, 1 N–Sr from 4.66 to 3.46 Å and 1 N–Sr from 4.30 to 3.56 Å. One further Sr atom moves by 0.6 Å.", "The crystal's gap in r²SCAN is 3.22 eV, and the vacancy leaves 3.0 electrons in it, about 1.8 eV above the valence band (from 1.5 to 2.0 eV in this cell). Its empty levels lie down to about 0.1 eV under the conduction band.", "A learned potential (PET-OMat) gave DFT its first guess, and found no other low minimum by pushing the atoms around this vacancy. From the undistorted crystal, DFT reached the same energy. A further starting structure for DFT had a new bond between two of the vacancy's anions. That gave no clearly lower form. Also relaxed: the same site from a starting structure with bonded anions, 0.09 eV higher (its largest move is N's 0.97 Å, its shortest new contact is N–N at 1.36 Å and its highest filled level lies about 2.0 eV above the valence band)."]}, "run_times": {"this_property": ["The learned potential PET-OMat, relaxations of a supercell with a vacancy (71 atoms, 1 defect position): 94 s on 16 vCPUs (AMD EPYC).", "r²SCAN relaxation in a fixed cell, 7 runs (6 k-points): from 41 s (72 atoms, 6 steps) to 1.8 min (71 atoms, spin-polarised, 10 steps) on 16 vCPUs (AMD EPYC), summing to 7.6 min.", "r²SCAN single point, 10 runs: from 19 s (24 atoms, 48 k-points) to 93 s (71 atoms, 16 k-points, spin-polarised) on 16 vCPUs (AMD EPYC), summing to 8.0 min.", "r²SCAN single point (24 atoms, 18 k-points): 19 s on 4 vCPUs (AMD EPYC).", "Together these used 4.6 vCPU-hours.", "Its runs, timed or not, include those on the perfect crystal, but not any shared ones behind its element's energy."]}}